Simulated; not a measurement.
{"formula": "C12H12N10NiO4S2", "space_group": "P-1", "property": "magnetic ground state among collinear orders", "method": {"name": "r²SCAN+rVV10", "program": "dft", "known_error": "On insulators without a U in our tests, it told rightly whether a magnet has a net moment or is an antiferromagnet in 124 of 135, missed measured ordered moments by 0.4 μB on average, and gave an order to 9 of 22 that really have none. Its competing phases and elements may have used any of our builds. Put on one zero, their energies agreed within 0.13 meV per atom in nine of ten, but about one magnetic run in fifty ended in another state."}, "notes": ["The moments are spins alone, and a site's is that within a sphere whose radius is about 0.4 of its atom's shortest bond.", "A label such as N2 counts that element's sites, in the structure's order.", "Without a U, the gap in r²SCAN+rVV10 of a compound with moments on an open d shell can be several times too narrow."], "caution": "Some of these results are doubtful; see the notes after them.", "structure": {"cell": {"a": 7.529, "b": 7.887, "c": 8.839, "alpha": 106.2, "beta": 108.46, "gamma": 104.16}, "sites": [["Ni", "1a", 0, 0, 0], ["C", "2i", 0.0242, 0.1729, 0.7381], ["C", "2i", 0.226, 0.0833, 0.3989], ["C", "2i", 0.3728, 0.0361, 0.6592], ["C", "2i", 0.4592, 0.2286, 0.1233], ["C", "2i", 0.4689, 0.6779, 0.3757], ["C", "2i", 0.4733, 0.7961, 0.2777], ["O", "2i", 0.0154, 0.7317, 0.9288], ["O", "2i", 0.3359, 0.5205, 0.3245], ["N", "2i", 0.0624, 0.8122, 0.4095], ["N", "2i", 0.0691, 0.9905, 0.2476], ["N", "2i", 0.2259, 0.9783, 0.4978], ["N", "2i", 0.2943, 0.1158, 0.0558], ["N", "2i", 0.3749, 0.2528, 0.4628], ["H", "2i", 0.1104, 0.3731, 0.1557], ["H", "2i", 0.1155, 0.7216, 0.8817], ["H", "2i", 0.16, 0.2828, 0.8412], ["H", "2i", 0.3542, 0.9408, 0.7255], ["H", "2i", 0.3654, 0.3449, 0.3989], ["H", "2i", 0.3531, 0.7448, 0.1505], ["S", "2i", 0.3134, 0.6145, 0.7726]], "relaxed_in": "r²SCAN+rVV10", "starting_structure": "a measured one from the Crystallography Open Database"}, "values": {"magnetic_order": "ferromagnetic", "kind_of_order_is_decided_in_this_method": false, "net_moment_μB_per_formula_unit": 2.0, "magnetisation_T": 0.052, "site_moments_μB": {"Ni": 1.67, "N2": 0.03}}, "ground_state": {"method": "r²SCAN+rVV10", "program": "dft", "energy_above_hull_meV_per_atom": 210}, "notes_on_the_results": {"notes": ["Its volume ends 6% smaller than in the measured structure from which it began. The calculation leaves out thermal and zero-point expansion.", "The magnetic order is undecided, since the lowest states are too close to rank with confidence. One of them has opposed spins and no net moment, and the values are for another. The spins lie 7.5 Å or more apart and hardly couple, so they would be paramagnetic at all but the lowest temperatures.", "This is the lowest state found from nine collinear starts. With the full k-points, and relaxed only where that promised a gain, the best other state, in which the share of Ni–Ni pairs that are opposed is none at 7.53 Å, all at 7.89 Å and none at 8.84 Å, lies within 0.1 meV per Ni of it.", "Removing the spin costs 2.0 eV with no atom moved, so that wasn't relaxed."]}}